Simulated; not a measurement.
{"formula": "Ni3S", "space_group": "C2/m", "property": "relaxed structure and formation energy", "method": {"name": "r²SCAN", "program": "dft", "known_error": "On magnetic metals in our tests, it missed measured formation enthalpies by 0.08 eV per atom and volumes by 2% on average. Its competing phases and elements may have used any of our builds. Put on one zero, their energies agreed within 0.13 meV per atom in nine of ten, but about one magnetic run in fifty ended in another state."}, "notes": ["A learned potential took the relaxation's first steps, and DFT finished it. No distortion of lower symmetry was looked for, except any that an order of spins or orbitals brings, so the crystal may be unstable against one.", "The hull is built from a list of measured and predicted phases of these elements, in the same method. Most of those were relaxed by a learned potential and then loosely by DFT, which in a few left the potential's cell as it was.", "In our tests the cohesive energies of 22 transition metals missed by 0.4 eV per atom on average, and a compound carries its elements' errors in proportion.", "The states at the Fermi level are averaged over about 0.1 eV.", "A label such as Ni1 counts that element's sites, in the structure's order.", "The formation energy is relative to ferromagnetic fcc Ni and orthorhombic S₈."], "caution": "Some of these results are doubtful; see the notes after them.", "structure": {"cell": {"a": 7.927, "b": 3.502, "c": 6.947, "beta": 103.72}, "sites": [["Ni", "4i", 0.0137, 0, 0.3224], ["Ni", "4i", 0.3133, 0, 0.8095], ["Ni", "4i", 0.3342, 0, 0.4472], ["S", "4i", 0.3956, 0, 0.158]], "relaxed_in": "r²SCAN", "before_relaxation": {"source": "a calculated one from the Alexandria database", "space_group": "C2/m", "cell": {"a": 8, "b": 3.536, "c": 6.982, "beta": 103.7}, "sites": [["Ni", "4i", 0.0139, 0, 0.3206], ["Ni", "4i", 0.3121, 0, 0.8106], ["Ni", "4i", 0.3347, 0, 0.4456], ["S", "4i", 0.3964, 0, 0.1562]]}}, "values": {"formation_energy_eV_per_atom": -0.156, "energy_above_hull_meV_per_atom": 114, "cohesive_energy_eV_per_atom": 4.38, "band_gap_eV": 0.0, "states_at_fermi_level_per_eV_per_atom": 0.63, "unenhanced_sommerfeld_coefficient_mJ_per_K2_per_mol_of_atoms": 1.49, "density_g_per_cm3": 7.38, "volume_Å3_per_atom": 11.71, "magnetic_order": "antiferromagnetic", "kind_of_order_is_decided_in_this_method": false, "net_moment_μB_per_formula_unit": 0.0, "dimensions_of_bonding": 3, "is_polar": false, "nearest_neighbours_Å": {"Ni–S": 2.18}, "neighbours": {"Ni1": "2 S at 2.18 Å (107° apart) and 9 Ni (3 at 2.48, 3 at 2.53 and 3 at 2.54 Å)", "Ni2": "4 S (1 at 2.26, 1 at 2.35 and 2 at 2.46 Å) and 6 Ni at 2.53 to 2.57 Å", "Ni3": "1 S at 2.18 Å and 11 Ni at 2.42 to 2.57 Å", "S": "7 Ni at 2.18 to 2.46 Å"}, "lowest_mixture_of_other_formulas": [{"formula": "Ni3S2", "space_group": "R32", "share_of_atoms": 0.625, "formation_energy_eV_per_atom": -0.432, "structure_is_from": "the Materials Project"}, {"formula": "Ni", "share_of_atoms": 0.375}], "energy_above_that_mixture_meV_per_atom": 114}, "notes_on_the_results": {"notes": ["Through its 2 S, Ni1 shares an edge with 1 Ni, and corners with 10 Ni (Ni–S–Ni 69 to 138°). Through its 4 S, Ni2 shares edges with 4 Ni, and corners with 16 Ni (Ni–S–Ni 67 to 152°). Through its 1 S, Ni3 shares corners with 6 Ni (Ni–S–Ni 67 to 152°).", "Another structure of this formula, one built by analogy with a form of Pd₃S, in space group Cmcm, lies 9 meV per atom above the crystal.", "The magnetic order is undecided, since the lowest states are too close to rank with confidence. DFT often gives a metal weak moments that the real one lacks, so this one's may not be real."]}, "run_times": {"relaxation_and_ground_state": ["The learned potential PET-OMat, first guess at the structure, which DFT may not use (8 atoms): 8 s on 4 vCPUs (AMD EPYC).", "r²SCAN single point, 6 runs (8 atoms): from 10 s (98 k-points, spin-polarised) to 22 s (384 k-points, spin-polarised, light settings) on 4 vCPUs, summing to 1.8 min.", "r²SCAN single point, 15 runs: from 8 s (8 atoms, 1,152 k-points) to 57 s (16 atoms, 192 k-points, spin-polarised, light settings) on 16 vCPUs, summing to 5.2 min.", "r²SCAN relaxation, 3 runs: from 6 s (8 atoms, 450 k-points, 6 steps) to 19 s (16 atoms, 225 k-points, spin-polarised, 5 steps) on 16 vCPUs (AMD EPYC), summing to 44 s.", "r²SCAN single point, 2 runs (8 atoms, 384 k-points, spin-polarised, light settings): 3.9 to 6.8 min each on 4 vCPUs.", "r²SCAN single point, 9 runs (16 atoms, 192 k-points, spin-polarised, light settings): 29 s to 3.6 min each on 16 vCPUs, summing to 17 min.", "r²SCAN single point with band energies (16 atoms, 576 k-points, bands at 320 k-points, spin-polarised): 1.7 min on 16 vCPUs (Intel Xeon).", "Together these used 7.3 vCPU-hours."]}}